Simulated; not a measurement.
{"formula": "Ba3ZrF10", "space_group": "Cmcm", "property": "elastic stiffness", "method": {"name": "r²SCAN, from the stresses under strains of about 1% with the atoms relaxed, at 0 K", "program": "dft", "known_error": "In our tests of r²SCAN on semiconductors and insulators without moments, the bulk modulus was typically 6% from the measured one (167 crystals), and the shear modulus 4%, mostly too high (57)."}, "notes": ["The constants are the independent ones, in Voigt's notation, with x along a and y in the plane of a and b.", "The first three moduli are a polycrystal's, as Hill's means of Reuss's and Voigt's bounds, and they give the sound speeds and the Debye temperature. The hydrostatic bulk modulus is a single crystal's, in the limit of zero pressure. The minimum conductivity is Cahill's estimate of what vibrations alone would carry in the same solid fully disordered, at high temperature, and isn't the crystal's.", "An elastically stable crystal can still have unstable vibrations.", "The remaining notes are on the crystal's structure and ground state.", "The gap of a halide in r²SCAN is typically 25 to 35% too narrow, by our tests."], "values": {"bulk_modulus_GPa": 64.7, "shear_modulus_GPa": 26.9, "young_modulus_GPa": 70.8, "poisson_ratio": 0.32, "elastically_stable": true, "elastic_constants_GPa": {"C11": 99.2, "C12": 48.2, "C13": 51.6, "C22": 96.4, "C23": 44.0, "C33": 99.9, "C44": 28.6, "C55": 25.7, "C66": 30.0}, "density_g_per_cm3": 5.17, "hydrostatic_bulk_modulus_GPa": 64.7, "bulk_modulus_bounds_GPa": [64.7, 64.8], "shear_modulus_bounds_GPa": [26.7, 27.0], "universal_anisotropy_index": 0.05, "bulk_over_shear_modulus": 2.41, "young_moduli_along_x_y_z_GPa": [64.1, 68.1, 68.2], "linear_compressibilities_along_x_y_z_per_TPa": [4.65, 5.73, 5.08], "longitudinal_sound_speed_km_per_s": 4.41, "transverse_sound_speed_km_per_s": 2.28, "mean_sound_speed_km_per_s": 2.55, "debye_temperature_K": 302, "minimum_lattice_thermal_conductivity_W_per_m_K": 0.79}, "structure": {"cell": {"a": 10.989, "b": 13.303, "c": 6.093}, "sites": [["Ba", "4c", 0, 0.1116, 0.25], ["Ba", "8g", 0.2139, 0.3882, 0.25], ["Zr", "4c", 0, 0.6795, 0.25], ["F", "8e", 0.1386, 0, 0], ["F", "8f", 0, 0.3979, 0.0404], ["F", "8g", 0.1628, 0.5955, 0.25], ["F", "16h", 0.1171, 0.2313, 0.5399]], "relaxed_in": "r²SCAN", "starting_structure": "a calculated one from the Materials Project"}, "ground_state": {"method": "r²SCAN", "program": "dft", "energy_above_hull_meV_per_atom": 3, "magnetic_order": "none"}, "run_times": {"this_property": ["r²SCAN relaxation in a fixed cell for the elastic constants, 7 runs (28 atoms, 48 k-points): from 13 s (4 steps) to 30 s (5 steps) on 16 vCPUs, summing to 2.6 min."]}}